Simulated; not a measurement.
{"formula": "Rb2GeF6", "space_group": "P-3m1", "property": "Bader charges", "method": {"name": "r²SCAN, with Bader's analysis of the density", "program": "our DFT code", "known_error": "In our tests on over 100 crystals, our DFT code's and VASP's mean charges of an element differed by 0.01 e in the median, and by about 0.3 e at most, in perchlorates, where our DFT code's match a calculation with all the electrons."}, "notes": ["A Bader charge is not an oxidation state: in a salt it's usually smaller, and in an alloy it also counts how the atoms share the space.", "Our own script averages the atoms' charges, and gives any maximum of the density on a bond between two like atoms of a non-metal or metalloid to those atoms.", "The remaining notes are on the crystal's structure and ground state.", "The gap of a halide in r²SCAN is typically 25 to 35% too narrow, by our tests."], "structure": {"cell": {"a": 5.828, "c": 4.771}, "sites": [["Rb", "2d", "1/3", "2/3", 0.3018], ["Ge", "1a", 0, 0, 0], ["F", "6i", 0.1481, 0.8519, 0.7868]], "relaxed_in": "r²SCAN", "starting_structure": "a measured one from the Crystallography Open Database"}, "values": {"mean_charges_e": {"Rb": 0.93, "Ge": 2.78, "F": -0.77}, "mean_basin_volumes_Å3": {"Rb": 23.9, "Ge": 5.5, "F": 14.5}}, "ground_state": {"method": "r²SCAN", "program": "our DFT code", "energy_above_hull_meV_per_atom": 0, "magnetic_order": "none"}, "run_times": {"this_property": ["Our DFT code, r²SCAN single point with Bader charges (9 atoms, 384 k-points): 9 s on 4 vCPUs (AMD EPYC)."]}}